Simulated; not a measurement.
{"formula": "Ti3InC", "space_group": "Pm-3m", "property": "surface energy and work function", "of": {"face": "(1 1 0)", "termination": "half a plane of Ti, with TiInC at 1.50 Å beneath it as cut"}, "method": {"name": "r²SCAN on a slab", "program": "dft", "known_error": "In our r²SCAN tests, work functions were 0.2 eV too low on average and up to 0.7 (37 faces of 16 crystals), and five elements' mean surface energies within 21% of measurement; compounds' are untested."}, "notes": ["The surface stress is rough: in our test on one face of a metal, it went from 0.8 to 1.9 N/m with the mesh and the thickness.", "The cut leaves half of one plane on each side, and a face that ends in a whole plane can have very different values.", "The cut breaks 23.7 Ti–In (2.99 Å), 23.7 Ti–Ti (2.99 Å) and 7.9 Ti–C (2.12 Å) bonds per nm², for the two new faces together.", "The slab is bare and stoichiometric. A learned potential (PET-OMat) chose its cut and starting positions, from which r²SCAN relaxed it. A reconstruction may have been missed, and no other thickness was tried."], "values": {"surface_energy_J_per_m2": 2.49, "work_function_eV": 3.62, "tensile_surface_stress_averaged_over_directions_N_per_m": 1.2, "outer_atoms_move_out_from_slab_middle_A": {"Ti": -0.16}}, "structure": {"cell": {"a": 4.232}, "sites": [["Ti", "3c", 0, 0.5, 0.5], ["In", "1a", 0, 0, 0], ["C", "1b", 0.5, 0.5, 0.5]], "relaxed_in": "r²SCAN", "starting_structure": "a calculated one from the Materials Project", "slab": {"atoms": 50, "thickness_A": 15.0, "surface_cell": {"a": 5.98, "b": 8.46, "gamma": 90.0}}}, "ground_state": {"method": "r²SCAN", "program": "dft", "energy_above_hull_meV_per_atom": 0, "magnetic_order": "none"}, "notes_on_the_results": {"notes": ["Another cut of this face gives 2.57 J/m², as the mean of its two sides."]}, "run_times": {"this_property": ["The learned potential PET-OMat, first guess at the structure, which DFT may not use (5 atoms): 12 s on 4 vCPUs (AMD EPYC).", "The learned potential PET-OMat, screening and relaxations of candidate slabs, 3 runs (at most 112 atoms): from 28 s (1 face) to 75 s (7 faces) on 16 vCPUs, summing to 2.3 min.", "r²SCAN relaxation in a fixed cell, 5 runs (cell with vacuum): from 18 s (20 atoms, 81 k-points, 5 steps) to 2.1 min (60 atoms, 28 k-points, 6 steps) on 16 vCPUs (AMD EPYC), summing to 4.7 min.", "r²SCAN single point, 7 runs: from 13 s (20 atoms, 169 k-points, cell with vacuum) to 1.8 min (60 atoms, 60 k-points, cell with vacuum) on 16 vCPUs (AMD EPYC), summing to 5.1 min.", "r²SCAN single point, 3 runs (5 atoms): from 12 s (2,704 k-points) to 31 s (2,860 k-points) on 4 vCPUs (AMD EPYC), summing to 73 s.", "Together these used 3.3 vCPU-hours.", "These runs were for 5 cuts of its faces together."]}}